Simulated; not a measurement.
{"formula": "BiIn2GaS6", "space_group": "P2_1/m", "property": "point defect", "of": {"defect": "Ga vacancy"}, "method": {"name": "r²SCAN+rVV10 supercell at one k-point, searched from several starting structures in PBEsol, corrected for its size, and set against HSE06's band edges", "program": "VASP 6.6.1, with our DFT code for the band edges and the permittivity, and pydefect 0.10.1 for the correction", "known_error": "This sort of defect wasn't checked systematically, but donors' levels deeper than 0.1 eV were 0.4 eV from measured ones on average, and anion vacancies' 0.6 eV; formation energies were 0.5 eV off for Schottky and Frenkel pairs, nearly all in halides, and a like calculation of neutral oxygen vacancies was 0.8 eV off."}, "notes": ["Charges from +3 to −3 were calculated, in a supercell of 60 atoms whose images lie 11.2 Å apart. There, at one mean-value k-point, away from Γ, VASP relaxed 46 defect structures with PBEsol, and then, with r²SCAN+rVV10, the best at each charge that the defect held. A relaxation stops, often at its first step in the second functional, once it is predicted to gain under 4 meV more in the first or 8 meV in the second, and that gain is counted. One that runs out of steps may have up to 50 meV left. The size correction (after Kumagai and Oba) uses a static permittivity of 13 to 25 by axis.", "At a charge of −1 or above, the vacancy's holes can bond the anions around it in many ways. So further starting structures brought those anions together, or moved one towards the empty site. The most promising new structures, if any, were also relaxed in r²SCAN+rVV10, and count where it finds them clearly lower. A still lower one isn't ruled out.", "Only the nearest neighbours are listed, so longer bonds may be left out. In such a compound of Bi, HSE06's gap may be too wide as well as too narrow, and the levels' depths err with it. The edges' error also passes into the formation energies of charged states, and of those with a shallow or localised carrier.", "The remaining notes are on the crystal's structure and ground state.", "Without spin–orbit coupling, the gap in r²SCAN+rVV10 of a compound of Pb, Bi or Po can be far wider than the real one, as it is in PbTe and Bi₂Te₃.", "With spin–orbit coupling a gap in r²SCAN+rVV10 is usually too narrow, so it needn't be nearer the real one than the gap without."], "caution": "Some of these results are doubtful; see the notes after them.", "values": {"host_band_gap_eV": 2.72, "stable_charges": [3, 1, -1, -3], "further_charges_may_be_stable": true, "transition_levels": [{"charges": "+3/+1", "above_valence_band_eV": 0.89, "below_conduction_band_eV": 1.83}, {"charges": "+1/-1", "above_valence_band_eV": 1.35, "below_conduction_band_eV": 1.36}, {"charges": "-1/-3", "above_valence_band_eV": 1.58, "below_conduction_band_eV": 1.14}], "formation_energy_with_fermi_level_at_valence_band_top_eV": {"+3": -0.99, "+2": 0.14, "+1": 0.79, "0": 2.41, "-1": 3.5, "-2": 5.24, "-3": 6.66}, "formation_energy_with_fermi_level_in_mid_gap_eV": 2.14, "growth_for_these_energies": {"favours_the_defect": "most", "chemical_potentials_from_elements_at_0_K_eV": {"Ga": -2.12}, "in_equilibrium_with": ["elemental S", "solid BiInS₃ (structure by analogy)", "solid In₂S₃ from the Materials Project"]}, "opposite_growth": {"chemical_potentials_from_elements_at_0_K_eV": {"Ga": -0.94}, "in_equilibrium_with": ["solid In₂S₃ from the Materials Project", "solid BiGa₂S₄ from the Materials Project", "solid Bi₃In₄S₁₀ from the Materials Project"], "adds_to_formation_energy_eV": 1.17}, "capture_of_a_carrier": {"charge_before": -3, "captures": "hole", "zero_phonon_line_eV": 1.42, "relaxation_energy_eV": 0.34, "mean_phonon_energy_meV": 29, "huang_rhys_factor": 11.8, "classical_barrier_to_nonradiative_capture_eV": 0.86, "emission_peak_if_radiative_eV": 1.08, "emission_width_at_300_K_eV": 0.33}}, "structure": {"cell": {"a": 11.186, "b": 3.8, "c": 12.283, "beta": 116.81}, "sites": [["Bi", "2e", 0.0936, 0.25, 0.388], ["In", "2e", 0.2401, 0.25, 0.7764], ["In", "2e", 0.4498, 0.25, 0.3563], ["Ga", "2e", 0.6666, 0.25, 0.9058], ["S", "2e", 0.0109, 0.25, 0.7803], ["S", "2e", 0.2381, 0.25, 0.1309], ["S", "2e", 0.4584, 0.25, 0.7336], ["S", "2e", 0.6418, 0.25, 0.0769], ["S", "2e", 0.656, 0.25, 0.5688], ["S", "2e", 0.8593, 0.25, 0.396]], "relaxed_in": "r²SCAN+rVV10", "starting_structure": "a calculated one from the Materials Project"}, "ground_state": {"method": "r²SCAN+rVV10", "program": "our DFT code", "energy_above_hull_meV_per_atom": 0, "magnetic_order": "none"}, "notes_on_the_results": {"notes": ["Aligned by the mean electrostatic potential, HSE06's valence-band top lies 0.33 eV below r²SCAN+rVV10's, and its conduction-band bottom 0.17 eV above r²SCAN+rVV10's, whose gap is 2.22 eV with the supercell's settings. These values leave out spin–orbit coupling, which narrows the ground state's gap by 0.31 eV. Unless it is said below, a deep level stays put while those edges move, so its depth changes by that edge's shift.", "The level (+3/+1) takes more than one electron at once (negative U), and there the charge +2 lies 0.24 eV higher. The level (+1/−1) takes more than one electron at once (negative U), and there the charge 0 lies 0.27 eV higher. The level (−1/−3) takes more than one electron at once (negative U), and there the charge −2 lies 0.16 eV higher.", "At a charge of −3, its 4 nearest S (at first 2.24 to 2.34 Å away) move by up to 0.6 Å outwards and 0.2 Å inwards. At a charge of −1, one S atom nearby moves 1.0 Å towards the site, and then has 1 S at 2.08 Å and 1 Ga at 2.36 Å, while 2 other S atoms move 0.5 to 0.8 Å. At a charge of +1, one S atom nearby moves 2.5 Å, into the empty site, and then has 2 S at 2.06 to 2.09 Å. At a charge of +3, one S atom nearby moves 2.4 Å, into the empty site, and then has 2 S at 2.02 to 2.11 Å, while one other S atom moves 2.3 Å, and 4 atoms have between them formed 3 S–S bonds of 2.02 to 2.11 Å.", "At a charge of −3 the defect can capture a hole from the valence-band top, which frees 1.42 eV. The atoms then move, by 4.0 amu^½ Å in mass-weighted distance, and give 0.34 eV to phonons, so the emission peaks at 1.08 eV. Of that relaxation, 0.15 eV is the correction for the cell's size, mostly for the ions' polarisation beyond it. The motion and its forces are only those within the cell. By the forces that set off that motion, the phonons' mean energy is 29 meV, and so the Huang–Rhys factor is 12. That makes the band 0.23 eV wide at half its height in the cold, and 0.33 eV at 300 K. The two states' parabolas cross 0.86 eV up, which is the classical barrier to capture without light. Any error in HSE06's gap passes into these energies. This capture is at the level (−2/−3), 1.42 eV above the valence-band top and 1.30 eV below the conduction-band bottom. That isn't among the levels above, since the state at a charge of −2 misses being stable by 0.16 eV where it comes nearest. In that state, with one unpaired electron and 76% of the atoms' spin on two S, its 4 nearest S (at first 2.24 to 2.34 Å away) move by up to 0.6 Å outwards and 0.4 Å inwards. Stiff modes rule the phonons' mean energy, so the Huang–Rhys factor is a lower bound. In our tests in GaN, this method's emission peaks were 0.15 to 0.9 eV too low.", "With the Fermi level at the conduction-band bottom, In on Ga's site and a distant vacancy of In together cost 0.6 eV less, so there this vacancy may turn into such a pair.", "With the Fermi level less than 0.33 eV above the valence-band top, or less than 0.50 eV below the conduction-band bottom, its energy is below zero, so it would form until it had pushed the Fermi level back."]}, "run_times": {"this_property": ["Our DFT code, r²SCAN single point, 2 runs (20 atoms): 8 s (24 k-points) and 22 s (84 k-points) on 4 vCPUs (AMD EPYC 9R45).", "Our DFT code, r²SCAN single point with band energies, 5 runs (20 atoms): from 17 s (24 k-points, bands at 45 k-points) to 27 s (24 k-points, bands at 57 k-points) on 4 vCPUs, summing to 1.8 min.", "Our DFT code, HSE06 single point with band energies (20 atoms, 20 k-points, bands at 5 k-points): 2.4 min on 32 vCPUs (AMD EPYC).", "Our DFT code, r²SCAN DFPT Γ-point phonons, permittivity and Born charges with their ground state (20 atoms, 40 k-points, further k-points of its own for the field's response): 2.2 min on 16 vCPUs (Intel Xeon).", "pydefect, finite-size charge corrections, 54 runs: 2 to 4 s each on 4 vCPUs, summing to 2.3 min.", "Its runs, timed or not, include those on the perfect crystal, and any on an element, but not those behind its hull of competing phases."]}}